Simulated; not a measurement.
{"material": "amorphous SiO₂/largely crystalline HfO₂ with an oxide layer of La", "family": "dipole layers between amorphous silica and largely crystalline hafnia", "design": {"dopant": "La", "codopant": null, "share": 50}, "added_cations_1e14_per_cm2": {"La": 7.26}, "method": "Learned potentials made this structure. NEP89 quenched the two films, and PET-MAD relaxed them, and then, with every mass set to 25 u, melted the middle of the stack at 5000 K, held it at 3200 K for 4.5 ps, cooled it to 1400 K in 9 ps and then to 100 K, and relaxed it. r²SCAN at 500 eV (PAW, Γ point, dipole correction) then relaxed it for up to 12 steps, towards 0.12 eV/Å. Atoms tagged 0 stayed where the potentials put them, and those tagged 2 moved as one body. The undoped stacks' and crystalline oxides' values were calculated beforehand in the DFT code, with the same PAW files. A threshold shift is the vacuum step of a blank, which is the same stack with a layer of HfO₂, less this stack's.", "check_against_measurements": "This method missed its check: for six elements, differences between mean shifts were 0.32 V off, where 0.25 was allowed and predicting no change gives 0.44. That supports a large change's direction, and not its size. The other quantities are unchecked.", "limits": "There is no silicon channel, gate metal or fixed charge, and the layer was put at the interface by hand. The potentials have no explicit long-range electrostatics. PET-MAD's energies favour large dipoles more than r²SCAN's do, so it probably exaggerates differences between layers. The slab's free faces can set its gap. The melt's height is fixed by an assumed volume for each oxide, which the added thickness mostly repeats.", "note": "This is one small glass. Its step scatters from glass to glass by 0.6 to 1.2 V, depending on the layer, so only the mean of many is a prediction. A state's shares are as the DFT code divides it among the atoms, and another division would give other shares.", "zero_of_the_shifts": "The blank only adds HfO₂ to HfO₂, which should shift nothing, yet its vacuum step lies 0.26 ± 0.05 V from that of the stack with no layer, for an unknown cause. So the zero of these shifts is unsure by about that much, and those from the blank were mostly more negative than the measured ones.", "threshold_shift_of_all_cells_V": {"mean": -0.573, "standard_error": 0.06, "cells": 127, "mean_from_the_stack_with_no_layer": -0.309}, "r2SCAN": {"vacuum_step_hafnia_less_silica_eV": -0.693, "slab_gap_eV": 4.307, "highest_filled_state_shares": {"O": 0.95, "Si": 0.01, "Hf": 0.02, "La": 0.02}, "lowest_empty_state_shares": {"O": 0.44, "Si": 0.0, "Hf": 0.56, "La": 0.0}, "threshold_shift_V": -0.724, "largest_force_left_eV_per_angstrom": 0.039, "dopants": {"La": {"effective_coordination_number": 5.85, "oxygen_bond_angstrom": 2.456, "share_of_its_oxygens_on_Si": 0.42, "share_of_its_oxygens_on_Hf": 0.58}}, "Si_O_Si_bridges": 43, "oxygens_on_one_Si": 10, "O_O_bonds": 0}, "structure_from_the_learned_potentials": {"cell_angstrom": [10.5, 10.5, 30.0], "elements": "O O O O O O Si O O O O O Si Si O O Si O O Si O O Si Si O O O Si O Si Si O O O O O Si O O O Si O O Si Si Si O Si Si Si Si Si O O Si Si O O O O O Si O O Si O O O O O O O Hf O Hf Hf O Hf Hf Hf O Hf O O O O O O O Hf Hf O Hf Hf O O O O Hf O O O Hf O O O O Hf O O O O O Hf O O O Hf Hf Hf O Hf O O O Hf Hf O O O O O O O O O O Hf Hf O O O Hf O O La O O O La O La La O La O La La O O O O O La", "tags": "11011101000011110100001111110101011001101010001011111001111110011000000121112121222212212121211121221121211211122111211112222122112212222121112211111111111111111111", "positions_angstrom": [[8.787, 3.011, 11.894], [5.645, 10.174, 10.27], [5.738, 10.232, 6.516], [6.095, 8.949, 12.473], [3.348, 7.125, 18.636], [4.566, 2.105, 10.083], [6.43, 6.566, 7.744], [1.655, 6.482, 12.231], [1.25, 0.537, 7.629], [0.655, 1.933, 5.509], [3.642, 8.702, 6.954], [6.142, 5.999, 9.266], [4.903, 2.869, 12.754], [4.713, 6.134, 10.035], [10.057, 1.343, 9.302], [9.238, 9.783, 13.26], [0.728, 7.141, 8.145], [2.083, 2.44, 9.74], [9.621, 7.134, 5.599], [8.644, 1.46, 8.484], [10.139, 5.967, 7.903], [3.02, 0.403, 5.836], [3.422, 3.231, 10.321], [9.557, 9.318, 11.765], [7.23, 6.742, 13.247], [8.209, 9.327, 10.826], [9.96, 5.32, 11.217], [1.198, 2.468, 13.744], [0.461, 9.756, 5.404], [5.789, 7.336, 12.847], [0.999, 1.764, 8.666], [3.822, 4.75, 9.798], [2.16, 6.698, 7.493], [0.858, 7.191, 9.762], [6.205, 3.245, 11.78], [4.944, 6.432, 7.03], [1.363, 0.512, 6.013], [7.694, 2.274, 9.595], [9.972, 7.753, 11.954], [7.773, 0.113, 8.258], [4.29, 0.507, 9.957], [8.379, 9.39, 6.087], [8.944, 4.876, 13.75], [7.14, 9.61, 7.144], [4.124, 10.233, 6.894], [3.674, 7.267, 7.665], [4.705, 1.304, 12.99], [10.28, 2.947, 6.494], [0.429, 6.644, 11.225], [8.062, 6.057, 14.496], [1.816, 10.45, 11.929], [7.457, 2.392, 11.206], [7.84, 1.012, 17.256], [0.056, 8.493, 7.55], [9.87, 8.713, 6.097], [6.802, 9.945, 11.357], [0.402, 10.045, 11.19], [2.188, 9.389, 13.086], [4.747, 7.346, 14.08], [0.593, 3.738, 12.895], [7.278, 0.906, 11.937], [9.252, 5.818, 6.546], [8.962, 2.128, 7.032], [5.026, 6.53, 11.597], [9.655, 4.27, 12.416], [9.746, 4.379, 5.903], [3.961, 7.389, 9.26], [6.796, 8.162, 7.808], [7.65, 5.815, 6.952], [4.055, 0.388, 8.387], [0.745, 3.134, 7.809], [3.019, 10.478, 10.809], [5.232, 6.684, 23.066], [7.026, 3.25, 19.302], [6.057, 10.39, 17.356], [7.166, 8.03, 20.242], [5.231, 2.8, 24.54], [8.407, 1.862, 18.967], [3.481, 4.096, 24.17], [2.707, 9.07, 17.937], [1.732, 2.801, 24.542], [6.983, 9.347, 24.167], [10.482, 0.317, 22.781], [6.982, 2.846, 22.585], [10.212, 6.844, 18.242], [5.234, 8.052, 24.537], [5.231, 10.492, 24.592], [10.299, 0.776, 18.661], [3.48, 2.845, 22.585], [10.491, 7.164, 20.138], [3.482, 9.347, 24.167], [8.903, 1.169, 20.86], [6.979, 4.096, 24.169], [1.038, 2.65, 18.951], [7.005, 8.936, 16.204], [5.204, 1.775, 20.945], [3.482, 0.318, 22.778], [9.647, 3.333, 18.644], [8.73, 6.682, 23.067], [10.485, 8.097, 22.581], [1.633, 1.248, 20.734], [1.316, 4.743, 18.773], [10.482, 9.344, 24.168], [4.885, 1.341, 18.134], [3.483, 5.569, 22.78], [3.061, 2.992, 19.227], [7.1, 7.093, 18.535], [1.731, 6.682, 23.065], [1.392, 9.009, 16.529], [1.833, 6.599, 20.953], [6.886, 9.707, 19.127], [8.732, 8.051, 24.538], [8.731, 10.493, 24.596], [6.012, 3.592, 20.822], [5.317, 7.332, 20.906], [2.683, 0.716, 15.401], [10.483, 2.844, 22.587], [0.993, 0.717, 16.377], [0.029, 10.42, 20.469], [3.707, 1.14, 19.714], [4.398, 9.116, 16.878], [5.233, 1.433, 23.067], [3.483, 8.096, 22.583], [1.731, 5.242, 24.592], [5.231, 5.242, 24.594], [3.305, 5.007, 18.868], [1.732, 1.432, 23.069], [8.733, 2.802, 24.542], [7.091, 5.513, 15.633], [4.695, 4.886, 20.288], [8.728, 5.242, 24.596], [6.98, 5.568, 22.78], [5.769, 0.872, 15.529], [6.985, 8.097, 22.582], [1.731, 8.051, 24.536], [6.984, 0.32, 22.779], [1.733, 10.492, 24.595], [3.436, 7.869, 20.555], [10.481, 4.096, 24.171], [4.156, 4.825, 17.127], [3.888, 9.617, 19.762], [1.348, 8.85, 19.812], [8.734, 1.434, 23.07], [10.479, 5.569, 22.782], [4.954, 3.783, 14.078], [2.986, 5.358, 13.707], [1.646, 1.408, 12.6], [1.474, 6.158, 15.304], [9.177, 6.983, 15.267], [4.27, 9.945, 14.301], [9.815, 10.119, 15.845], [8.914, 8.658, 17.418], [4.103, 2.609, 16.079], [2.352, 3.246, 14.556], [8.213, 0.755, 14.761], [3.532, 3.484, 11.938], [5.642, 6.835, 16.767], [0.55, 8.142, 14.394], [1.224, 2.67, 17.012], [9.267, 8.873, 19.982], [0.068, 1.824, 14.725], [2.293, 0.544, 18.15], [8.685, 6.656, 20.95], [0.084, 5.051, 16.744]]}, "structure_after_r2SCAN": {"cell_angstrom": [10.5, 10.5, 30.0], "elements": "O O O O O O Si O O O O O Si Si O O Si O O Si O O Si Si O O O Si O Si Si O O O O O Si O O O Si O O Si Si Si O Si Si Si Si Si O O Si Si O O O O O Si O O Si O O O O O O O Hf O Hf Hf O Hf Hf Hf O Hf O O O O O O O Hf Hf O Hf Hf O O O O Hf O O O Hf O O O O Hf O O O O O Hf O O O Hf Hf Hf O Hf O O O Hf Hf O O O O O O O O O O Hf Hf O O O Hf O O La O O O La O La La O La O La La O O O O O La", "tags": "11011101000011110100001111110101011001101010001011111001111110011000000121112121222212212121211121221121211211122111211112222122112212222121112211111111111111111111", "positions_angstrom": [[8.864, 2.948, 11.811], [5.72, 10.168, 10.211], [5.738, 10.232, 6.516], [6.198, 8.876, 12.377], [3.646, 7.062, 18.452], [4.613, 2.114, 10.015], [6.43, 6.566, 7.744], [1.741, 6.393, 12.172], [1.25, 0.537, 7.629], [0.655, 1.933, 5.509], [3.642, 8.702, 6.954], [6.142, 5.999, 9.266], [4.959, 2.768, 12.689], [4.709, 6.123, 10.025], [10.056, 1.34, 9.299], [9.318, 9.753, 13.137], [0.728, 7.141, 8.145], [2.102, 2.425, 9.723], [9.621, 7.134, 5.599], [8.644, 1.46, 8.484], [10.139, 5.967, 7.903], [3.02, 0.403, 5.836], [3.45, 3.211, 10.288], [9.643, 9.249, 11.664], [7.352, 6.659, 13.122], [8.291, 9.265, 10.726], [10.041, 5.26, 11.104], [1.276, 2.437, 13.678], [0.461, 9.756, 5.404], [5.907, 7.276, 12.785], [0.999, 1.764, 8.666], [3.82, 4.745, 9.78], [2.16, 6.698, 7.493], [0.906, 7.194, 9.743], [6.268, 3.197, 11.752], [4.944, 6.432, 7.03], [1.363, 0.512, 6.013], [7.69, 2.293, 9.548], [10.044, 7.687, 11.914], [7.773, 0.113, 8.258], [4.357, 0.508, 9.944], [8.379, 9.39, 6.087], [9.072, 4.798, 13.641], [7.14, 9.61, 7.144], [4.124, 10.233, 6.894], [3.674, 7.267, 7.665], [4.782, 1.192, 12.813], [10.28, 2.947, 6.494], [0.508, 6.582, 11.187], [8.18, 5.968, 14.376], [1.89, 10.38, 11.873], [7.508, 2.356, 11.165], [8.054, 0.924, 17.05], [0.056, 8.493, 7.55], [9.87, 8.713, 6.097], [6.892, 9.897, 11.276], [0.496, 9.968, 11.096], [2.287, 9.296, 12.996], [4.906, 7.288, 14.051], [0.689, 3.645, 12.742], [7.378, 0.853, 11.858], [9.252, 5.818, 6.546], [8.962, 2.128, 7.032], [5.06, 6.483, 11.585], [9.756, 4.2, 12.297], [9.746, 4.379, 5.903], [3.961, 7.389, 9.26], [6.796, 8.162, 7.808], [7.65, 5.815, 6.952], [4.055, 0.388, 8.387], [0.745, 3.134, 7.809], [3.084, 10.459, 10.763], [5.556, 6.604, 22.866], [7.313, 3.152, 19.123], [6.259, 10.299, 17.176], [7.489, 7.941, 20.062], [5.555, 2.72, 24.34], [8.643, 1.72, 18.776], [3.805, 4.016, 23.97], [2.892, 9.001, 17.802], [2.056, 2.721, 24.342], [7.307, 9.268, 23.967], [10.806, 0.238, 22.581], [7.305, 2.767, 22.385], [10.484, 6.77, 18.04], [5.558, 7.973, 24.338], [5.555, 10.413, 24.392], [10.555, 0.644, 18.466], [3.804, 2.766, 22.385], [10.808, 7.029, 19.931], [3.806, 9.267, 23.967], [9.205, 1.071, 20.67], [7.303, 4.017, 23.97], [1.27, 2.586, 18.862], [7.164, 8.802, 16.08], [5.512, 1.72, 20.753], [3.806, 0.239, 22.578], [9.864, 3.185, 18.41], [9.054, 6.603, 22.868], [10.809, 8.017, 22.381], [1.91, 1.157, 20.564], [1.475, 4.668, 18.76], [10.806, 9.264, 23.969], [5.148, 1.267, 18.01], [3.807, 5.489, 22.58], [3.297, 2.921, 19.043], [7.375, 6.995, 18.383], [2.055, 6.603, 22.865], [1.538, 8.958, 16.439], [2.177, 6.514, 20.75], [7.211, 9.63, 18.926], [9.056, 7.972, 24.338], [9.055, 10.414, 24.397], [6.321, 3.541, 20.638], [5.646, 7.227, 20.728], [2.779, 0.658, 15.265], [10.807, 2.764, 22.388], [1.126, 0.651, 16.295], [0.307, 10.298, 20.298], [3.972, 1.077, 19.577], [4.575, 9.077, 16.716], [5.557, 1.354, 22.867], [3.807, 8.016, 22.383], [2.055, 5.162, 24.393], [5.555, 5.163, 24.394], [3.482, 4.948, 18.756], [2.056, 1.353, 22.869], [9.057, 2.722, 24.342], [7.191, 5.402, 15.483], [4.985, 4.792, 20.053], [9.052, 5.162, 24.396], [7.304, 5.489, 22.58], [5.93, 0.774, 15.379], [7.309, 8.017, 22.382], [2.055, 7.971, 24.336], [7.308, 0.241, 22.579], [2.057, 10.412, 24.395], [3.791, 7.792, 20.364], [10.805, 4.017, 23.971], [4.218, 4.775, 16.969], [4.164, 9.557, 19.62], [1.626, 8.754, 19.631], [9.058, 1.354, 22.87], [10.803, 5.489, 22.582], [5.014, 3.632, 14.041], [3.137, 5.311, 13.667], [1.685, 1.313, 12.584], [1.626, 6.128, 15.214], [9.296, 6.884, 15.148], [4.384, 9.865, 14.208], [10.003, 10.043, 15.65], [9.117, 8.586, 17.257], [4.17, 2.522, 16.061], [2.408, 3.238, 14.489], [8.371, 0.756, 14.614], [3.592, 3.421, 11.904], [5.804, 6.767, 16.661], [0.657, 8.089, 14.308], [1.503, 2.607, 16.929], [9.559, 8.755, 19.822], [0.144, 1.872, 14.712], [2.562, 0.474, 18.007], [9.003, 6.545, 20.756], [0.286, 4.93, 16.6]]}, "run_times": ["melt and quench of 2 cells with the learned potential PET-MAD, 64 runs (164 atoms): 2,375 to 5,383 s each on 4 vCPUs (AMD EPYC, Intel Xeon).", "r²SCAN relaxation, 128 runs (164 atoms): 133 to 978 s each on 16 vCPUs (AMD EPYC, Intel Xeon).", "HSE06 single point, 4 runs (164 atoms): 462 to 799 s each on 16 vCPUs (AMD EPYC, Intel Xeon)."]}